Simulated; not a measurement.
{"material": "amorphous Al₁O₁.₀₉N₀.₂₇ on monolayer WS₂", "family": "amorphous insulators on monolayer channels", "design": {"channel": "WS2", "host": "Al", "guest": null, "share": 0.4, "nitrogen": 0.2}, "what": "one periodic stack of amorphous Al₁O₁.₀₉N₀.₂₇ and monolayer WS₂, with two interfaces", "formula": "Al59W12H8N17O67S24", "method": "A stack is periodic, with one perfect trigonal prismatic sheet of 12 formula units between the two faces of a film of the insulator. The film was melted and quenched alone by the learned potential PET-MAD, with every mass set to 25 u, and four hydrogens on each face, which extra anions balance (two H₂O in an oxide). Restraints kept it within 21 Å, the anions apart, and each hydrogen on an anion near its face. That potential, with D3's dispersion, laid the sheet on the film and set the stack's height. Then r²SCAN+rVV10 relaxed its atoms for up to about eight steps at Γ, and r²SCAN at one other k-point lined up the sheet and the film's middle by the potentials at their atoms. The insulator's edges are medians over 6 cells of the glass alone, which PET-MAD quenched and r²SCAN relaxed. They are from PBE0 with 1/ε∞ of exact exchange, in one snapshot of PET-MAD's zero-point and 300 K vibrations. The sheet is cut from the 2H crystal, as r²SCAN+rVV10 relaxes that. Its edges are the free sheet's in HSE06, each moved as spin–orbit coupling moves r²SCAN's. The code is our DFT code, but for the crystal, the spin–orbit shifts and the glass's ε∞, which are VASP's.", "check_against_measurements": {"summary": "This method failed its check, against 20 barriers for holes by photoemission on MoS₂ and WS₂ of one or more layers. A change of insulator was 1.31 eV off (root mean square), where 0.5 was allowed and predicting no change gives 1.28. The values were 1.0 eV off, and the worst, one each of TiO₂ and ZnO, 2.5 eV. Three changes of channel on silica were 0.95 eV off, against 0.57. Six conduction edges by internal photoemission were from 0.4 eV too low to 1.4 eV too high. These figures are from before hydrogen was tethered to the anions in the melt. The channel's gap, which the barrier for electrons subtracts, is unchecked, as are the density, the permittivity and the bonds.", "properties": {}}, "caveats": ["The barriers rest on the dipoles of the film's faces, which the potential and the assumed amount of hydrogen set, and the standard errors leave that out. The potential feels no long-range field, and nothing keeps a film unpolarised. So a stack's barriers are for the film's middle, between faces whose own can differ by 2 eV. An insulator that is grown on a sheet may meet it quite differently, and its screening of the sheet's gap isn't included.", "A stack has a gap if r²SCAN gives it over 0.3 eV at its one k-point. The others are averaged in, and the mean is unsound if they are the majority.", "By our own rule, a cell is partly crystallised if its cations' strongest Bragg peak is over half a perfect crystal's. Glassy ones have 0.15 to 0.4 of it, and some lie between.", "The hybrid's gaps of these glasses can miss those of real films by about 2 eV either way. Silica's is 9.9 eV against a measured 8.9 (Afanas'ev and Stesmans, 2000).", "The quick quench leaves defects in some films, such as molecules of water, or silicon with under four anions."], "against_photoemission": "This very pair wasn't compared. In the check's Al₂O₃ on monolayer WS₂, the barrier for holes is 0.32 eV above one group's measured value. Nitrogen moves the valence edge, and this design may miss by another amount.", "this_stack": {"electron_barrier_ev": 1.771, "hole_barrier_ev": 2.069, "r2scan_gap_at_one_k_point_ev": 2.173}, "mean_of_all_stacks": {"electron_barrier_ev": 1.687, "hole_barrier_ev": 2.151, "percent_with_a_gap": 100.0}, "partly_crystallised": false, "strongest_bragg_peak_of_the_cations": 0.258, "closest_pair_across_without_hydrogen": {"atoms": "S–O", "angstrom": 2.95}, "hydrogens_on_no_anion": 0, "oxygens_with_two_or_more_hydrogens": 0, "quench_ps": 13.8, "structure_from_learned_potential": {"lattice_angstrom": [[10.97, 0.0, 0.0], [-5.485, 9.5, 0.0], [0.0, 0.0, 26.219]], "sites_fractional": [["W", 0.1565, 0.6488, 0.0584], ["S", 0.8232, 0.316, 0.9987], ["S", 0.8232, 0.316, 0.1179], ["W", 0.3228, 0.9821, 0.0587], ["S", 0.9889, 0.6486, 0.9992], ["S", 0.9896, 0.6493, 0.1178], ["W", 0.1561, 0.1497, 0.0588], ["S", 0.8229, 0.8154, 0.9983], ["S", 0.8233, 0.8152, 0.1163], ["W", 0.3235, 0.4823, 0.0585], ["S", 0.9899, 0.149, 0.9985], ["S", 0.9881, 0.1482, 0.1177], ["W", 0.4894, 0.8151, 0.0582], ["S", 0.1572, 0.4827, 0.9989], ["S", 0.1563, 0.4828, 0.1179], ["W", 0.4895, 0.3161, 0.0588], ["S", 0.1561, 0.9832, 0.9998], ["S", 0.1556, 0.9821, 0.1182], ["W", 0.6552, 0.6483, 0.0579], ["S", 0.3231, 0.3153, 0.999], ["S", 0.3229, 0.3163, 0.1184], ["W", 0.8225, 0.9821, 0.0577], ["S", 0.489, 0.6487, 0.9983], ["S", 0.4901, 0.6499, 0.1179], ["W", 0.6567, 0.1488, 0.0584], ["S", 0.3227, 0.8155, 0.9991], ["S", 0.3227, 0.8155, 0.1178], ["W", 0.8222, 0.4818, 0.0584], ["S", 0.49, 0.1496, 0.9995], ["S", 0.4898, 0.1487, 0.1181], ["W", 0.9896, 0.8158, 0.0582], ["S", 0.6559, 0.4817, 0.9988], ["S", 0.6568, 0.4833, 0.1181], ["W", 0.9897, 0.3156, 0.0583], ["S", 0.6553, 0.9817, 0.9983], ["S", 0.6564, 0.9819, 0.1176], ["Al", 0.1063, 0.8867, 0.2999], ["N", 0.4463, 0.812, 0.6583], ["O", 0.3844, 0.818, 0.3178], ["Al", 0.8817, 0.5734, 0.5646], ["Al", 0.8003, 0.821, 0.2778], ["O", 0.562, 0.7519, 0.8749], ["Al", 0.5052, 0.592, 0.8461], ["O", 0.3792, 0.5435, 0.6213], ["O", 0.5559, 0.47, 0.4549], ["Al", 0.2834, 0.1686, 0.8185], ["O", 0.0202, 0.7362, 0.2638], ["O", 0.5958, 0.1117, 0.2784], ["O", 0.9266, 0.5717, 0.3486], ["Al", 0.2593, 0.4309, 0.322], ["O", 0.8902, 0.1591, 0.3092], ["Al", 0.7758, 0.5072, 0.4578], ["Al", 0.8853, 0.8088, 0.4867], ["N", 0.9157, 0.3488, 0.7097], ["N", 0.8426, 0.387, 0.283], ["Al", 0.7468, 0.1883, 0.3137], ["Al", 0.7963, 0.6895, 0.786], ["Al", 0.297, 0.0339, 0.623], ["O", 0.2912, 0.2362, 0.4578], ["O", 0.4192, 0.3466, 0.5497], ["Al", 0.3407, 0.4577, 0.5622], ["O", 0.9249, 0.3044, 0.6127], ["N", 0.4525, 0.1099, 0.4896], ["O", 0.7654, 0.8756, 0.4941], ["O", 0.7469, 0.6288, 0.2784], ["N", 0.2456, 0.0695, 0.6842], ["O", 0.2477, 0.797, 0.7197], ["Al", 0.1026, 0.3514, 0.4292], ["Al", 0.9851, 0.3024, 0.5495], ["O", 0.1307, 0.2774, 0.6623], ["O", 0.6245, 0.8525, 0.5773], ["Al", 0.8774, 0.5783, 0.2838], ["Al", 0.3269, 0.9322, 0.8463], ["O", 0.1205, 0.8381, 0.3683], ["Al", 0.8567, 0.0112, 0.7684], ["O", 0.1985, 0.8438, 0.6088], ["Al", 0.337, 0.6127, 0.4264], ["Al", 0.8257, 0.2597, 0.4284], ["O", 0.1248, 0.0877, 0.8573], ["Al", 0.3474, 0.1835, 0.5147], ["N", 0.2342, 0.9828, 0.7991], ["N", 0.3167, 0.4964, 0.8405], ["O", 0.4378, 0.2417, 0.3768], ["N", 0.2974, 0.0138, 0.2941], ["N", 0.9466, 0.2318, 0.4754], ["Al", 0.5699, 0.5528, 0.3011], ["Al", 0.4128, 0.3742, 0.4088], ["N", 0.1278, 0.5611, 0.658], ["Al", 0.9188, 0.0571, 0.5007], ["O", 0.5233, 0.7065, 0.4416], ["N", 0.0654, 0.4438, 0.7968], ["O", 0.0663, 0.5661, 0.8926], ["Al", 0.6115, 0.1108, 0.7837], ["O", 0.4749, 0.8476, 0.2333], ["O", 0.9913, 0.5071, 0.5411], ["Al", 0.2963, 0.8561, 0.3656], ["N", 0.8773, 0.8802, 0.7981], ["Al", 0.4293, 0.8291, 0.7277], ["O", 0.7632, 0.6081, 0.729], ["O", 0.3003, 0.7558, 0.8424], ["O", 0.95, 0.7528, 0.5415], ["O", 0.5537, 0.5235, 0.3663], ["O", 0.6582, 0.6749, 0.6398], ["Al", 0.2958, 0.9809, 0.7331], ["Al", 0.2245, 0.4026, 0.7838], ["O", 0.5138, 0.0003, 0.8357], ["O", 0.9274, 0.0985, 0.5655], ["O", 0.7715, 0.8825, 0.2217], ["O", 0.4988, 0.6047, 0.5323], ["Al", 0.534, 0.0579, 0.5404], ["O", 0.9759, 0.3695, 0.3908], ["O", 0.4102, 0.5545, 0.2853], ["O", 0.2597, 0.4982, 0.7257], ["O", 0.408, 0.9964, 0.4037], ["O", 0.4746, 0.0633, 0.6078], ["Al", 0.5788, 0.7927, 0.5106], ["O", 0.7117, 0.3307, 0.4433], ["Al", 0.6387, 0.3943, 0.836], ["O", 0.2169, 0.2467, 0.3077], ["N", 0.8131, 0.6889, 0.4298], ["Al", 0.7501, 0.6042, 0.6657], ["O", 0.7104, 0.1293, 0.5465], ["O", 0.1901, 0.5197, 0.4687], ["Al", 0.1353, 0.098, 0.4345], ["Al", 0.2264, 0.4625, 0.658], ["Al", 0.0378, 0.8932, 0.8275], ["N", 0.0385, 0.9815, 0.4826], ["Al", 0.9698, 0.694, 0.3968], ["Al", 0.9378, 0.6207, 0.8731], ["O", 0.6907, 0.1628, 0.381], ["O", 0.4573, 0.2724, 0.8369], ["O", 0.5011, 0.3592, 0.2801], ["Al", 0.2461, 0.7477, 0.6519], ["Al", 0.5347, 0.722, 0.6266], ["Al", 0.1338, 0.8743, 0.5468], ["O", 0.6372, 0.7668, 0.3092], ["Al", 0.7546, 0.0323, 0.5871], ["N", 0.2856, 0.4402, 0.3936], ["O", 0.2996, 0.9752, 0.9067], ["O", 0.5162, 0.7914, 0.7734], ["O", 0.1483, 0.4925, 0.3076], ["O", 0.0242, 0.808, 0.892], ["O", 0.1667, 0.3746, 0.5551], ["Al", 0.9892, 0.4503, 0.3317], ["N", 0.8377, 0.534, 0.6294], ["Al", 0.1496, 0.1587, 0.7044], ["Al", 0.0946, 0.5048, 0.728], ["O", 0.9684, 0.5889, 0.4488], ["Al", 0.4338, 0.9679, 0.2742], ["Al", 0.3599, 0.2003, 0.3122], ["N", 0.4975, 0.0315, 0.7271], ["Al", 0.9272, 0.2086, 0.6706], ["O", 0.7756, 0.4733, 0.881], ["Al", 0.932, 0.4465, 0.6482], ["Al", 0.8748, 0.3175, 0.7776], ["O", 0.9756, 0.9458, 0.3054], ["Al", 0.1025, 0.608, 0.4906], ["O", 0.635, 0.5592, 0.8211], ["O", 0.2921, 0.745, 0.4167], ["Al", 0.0234, 0.1262, 0.3244], ["Al", 0.4917, 0.8253, 0.8361], ["O", 0.4831, 0.8863, 0.5053], ["O", 0.7851, 0.1205, 0.7838], ["O", 0.7332, 0.5138, 0.5235], ["O", 0.0608, 0.1545, 0.3906], ["O", 0.7374, 0.0659, 0.6527], ["O", 0.2383, 0.0592, 0.5619], ["O", 0.7064, 0.2986, 0.7968], ["Al", 0.565, 0.4891, 0.5217], ["Al", 0.4741, 0.7412, 0.2868], ["Al", 0.1944, 0.5675, 0.8467], ["Al", 0.3639, 0.9049, 0.4646], ["Al", 0.5392, 0.1747, 0.4166], ["O", 0.1997, 0.8004, 0.5009], ["Al", 0.5551, 0.0165, 0.6602], ["O", 0.9576, 0.0897, 0.7139], ["O", 0.2195, 0.2411, 0.7678], ["O", 0.9499, 0.6909, 0.812], ["Al", 0.6292, 0.6391, 0.417], ["H", 0.5561, 0.8888, 0.2109], ["H", 0.5763, 0.3415, 0.2702], ["H", 0.8359, 0.914, 0.1936], ["H", 0.8644, 0.3557, 0.2492], ["H", 0.0152, 0.4818, 0.9129], ["H", 0.1081, 0.1097, 0.8911], ["H", 0.3775, 0.0469, 0.9256], ["H", 0.1009, 0.8598, 0.9159]]}, "structure_after_r2scan": {"lattice_angstrom": [[10.97, 0.0, 0.0], [-5.485, 9.5, 0.0], [0.0, 0.0, 26.219]], "sites_fractional": [["W", 0.1304, 0.5949, 0.0651], ["S", 0.797, 0.2619, 0.0052], ["S", 0.7976, 0.2617, 0.1252], ["W", 0.2973, 0.9279, 0.0657], ["S", 0.9627, 0.5948, 0.0056], ["S", 0.9636, 0.5946, 0.1253], ["W", 0.1312, 0.0954, 0.0658], ["S", 0.7971, 0.7606, 0.0047], ["S", 0.7965, 0.7604, 0.1247], ["W", 0.2973, 0.4282, 0.0653], ["S", 0.9648, 0.0949, 0.0053], ["S", 0.9636, 0.0952, 0.1245], ["W", 0.463, 0.7611, 0.0647], ["S", 0.1308, 0.4284, 0.0052], ["S", 0.1303, 0.4283, 0.125], ["W", 0.464, 0.2616, 0.0662], ["S", 0.1306, 0.9286, 0.0067], ["S", 0.13, 0.9277, 0.1257], ["W", 0.6305, 0.5947, 0.0649], ["S", 0.2979, 0.2612, 0.0058], ["S", 0.2972, 0.2623, 0.1257], ["W", 0.7973, 0.9271, 0.0647], ["S", 0.4634, 0.5943, 0.005], ["S", 0.464, 0.5954, 0.125], ["W", 0.631, 0.0953, 0.0653], ["S", 0.2966, 0.762, 0.0051], ["S", 0.2965, 0.7603, 0.125], ["W", 0.7967, 0.4279, 0.0654], ["S", 0.4644, 0.0957, 0.0064], ["S", 0.4644, 0.0943, 0.1259], ["W", 0.9629, 0.7611, 0.0655], ["S", 0.6295, 0.427, 0.0055], ["S", 0.6312, 0.4292, 0.1256], ["W", 0.9638, 0.262, 0.065], ["S", 0.6304, 0.9283, 0.005], ["S", 0.6309, 0.9278, 0.1239], ["Al", 0.1153, 0.9024, 0.2969], ["N", 0.4539, 0.8245, 0.6576], ["O", 0.3908, 0.8343, 0.3161], ["Al", 0.8866, 0.5854, 0.5626], ["Al", 0.8096, 0.8378, 0.2757], ["O", 0.5672, 0.7577, 0.874], ["Al", 0.5101, 0.5979, 0.8453], ["O", 0.3876, 0.5557, 0.6204], ["O", 0.5633, 0.4852, 0.4521], ["Al", 0.2883, 0.179, 0.8172], ["O", 0.0298, 0.7508, 0.2613], ["O", 0.6032, 0.1238, 0.2757], ["O", 0.9302, 0.5863, 0.346], ["Al", 0.2652, 0.4463, 0.3193], ["O", 0.8967, 0.1719, 0.3053], ["Al", 0.782, 0.522, 0.4554], ["Al", 0.8935, 0.8243, 0.485], ["N", 0.9224, 0.3602, 0.7085], ["N", 0.849, 0.4023, 0.2802], ["Al", 0.7533, 0.2012, 0.3113], ["Al", 0.8039, 0.7005, 0.7852], ["Al", 0.3032, 0.0458, 0.6223], ["O", 0.2984, 0.2513, 0.4552], ["O", 0.4237, 0.3585, 0.5472], ["Al", 0.3474, 0.4709, 0.5609], ["O", 0.9319, 0.3171, 0.6111], ["N", 0.4575, 0.123, 0.4878], ["O", 0.7712, 0.8888, 0.4924], ["O", 0.7549, 0.6462, 0.2751], ["N", 0.2518, 0.08, 0.684], ["O", 0.256, 0.8085, 0.7197], ["Al", 0.1086, 0.3648, 0.4263], ["Al", 0.9914, 0.318, 0.5475], ["O", 0.1365, 0.2879, 0.6613], ["O", 0.6301, 0.8654, 0.5759], ["Al", 0.8848, 0.5942, 0.2808], ["Al", 0.3346, 0.9408, 0.8467], ["O", 0.1284, 0.8515, 0.3654], ["Al", 0.8608, 0.0182, 0.7665], ["O", 0.2059, 0.8545, 0.6091], ["Al", 0.344, 0.6264, 0.4246], ["Al", 0.8319, 0.2739, 0.4266], ["O", 0.1377, 0.0936, 0.8598], ["Al", 0.3492, 0.1935, 0.5127], ["N", 0.2418, 0.9925, 0.7997], ["N", 0.3214, 0.5028, 0.84], ["O", 0.4447, 0.2571, 0.3738], ["N", 0.3043, 0.0315, 0.2898], ["N", 0.9536, 0.2478, 0.4732], ["Al", 0.5775, 0.5703, 0.2982], ["Al", 0.4203, 0.3898, 0.4059], ["N", 0.1349, 0.5717, 0.6574], ["Al", 0.9248, 0.0723, 0.4979], ["O", 0.5298, 0.7202, 0.4396], ["N", 0.0721, 0.453, 0.7959], ["O", 0.0709, 0.5733, 0.8918], ["Al", 0.6183, 0.12, 0.7831], ["O", 0.4759, 0.8602, 0.2313], ["O", 0.9952, 0.5181, 0.5384], ["Al", 0.3031, 0.8688, 0.3647], ["N", 0.886, 0.8916, 0.7979], ["Al", 0.438, 0.8417, 0.7271], ["O", 0.7729, 0.621, 0.7277], ["O", 0.308, 0.7648, 0.8421], ["O", 0.9588, 0.7669, 0.5396], ["O", 0.5619, 0.5404, 0.3635], ["O", 0.6692, 0.6924, 0.6396], ["Al", 0.3027, 0.9919, 0.733], ["Al", 0.2294, 0.4121, 0.7828], ["O", 0.5209, 0.0094, 0.8351], ["O", 0.9331, 0.1118, 0.5629], ["O", 0.7959, 0.9068, 0.2189], ["O", 0.5045, 0.6174, 0.5304], ["Al", 0.54, 0.0722, 0.5387], ["O", 0.9811, 0.3839, 0.3883], ["O", 0.4162, 0.5701, 0.2828], ["O", 0.2661, 0.5072, 0.7247], ["O", 0.4143, 0.0111, 0.4019], ["O", 0.4805, 0.0751, 0.6067], ["Al", 0.585, 0.8063, 0.5091], ["O", 0.7171, 0.3447, 0.4414], ["Al", 0.6441, 0.4021, 0.8352], ["O", 0.2234, 0.2624, 0.3048], ["N", 0.8208, 0.7046, 0.4275], ["Al", 0.7607, 0.6199, 0.6644], ["O", 0.7162, 0.1432, 0.5446], ["O", 0.196, 0.5325, 0.4661], ["Al", 0.1419, 0.1151, 0.4313], ["Al", 0.2337, 0.4731, 0.6569], ["Al", 0.0439, 0.9011, 0.8279], ["N", 0.0432, 0.9984, 0.4788], ["Al", 0.9764, 0.7088, 0.3944], ["Al", 0.9418, 0.6278, 0.8723], ["O", 0.6975, 0.1771, 0.3787], ["O", 0.4614, 0.2817, 0.8371], ["O", 0.5084, 0.3765, 0.2775], ["Al", 0.2536, 0.7582, 0.6521], ["Al", 0.5428, 0.7357, 0.6257], ["Al", 0.1429, 0.8817, 0.5476], ["O", 0.6436, 0.7824, 0.3052], ["Al", 0.7611, 0.046, 0.5849], ["N", 0.2926, 0.4556, 0.3909], ["O", 0.3031, 0.9678, 0.9093], ["O", 0.5284, 0.8063, 0.7723], ["O", 0.1534, 0.507, 0.3054], ["O", 0.024, 0.8116, 0.8929], ["O", 0.1735, 0.3913, 0.5538], ["Al", 0.9946, 0.4662, 0.3295], ["N", 0.844, 0.5456, 0.6277], ["Al", 0.1529, 0.167, 0.7031], ["Al", 0.1015, 0.5148, 0.7271], ["O", 0.9754, 0.6038, 0.4462], ["Al", 0.4389, 0.9833, 0.2719], ["Al", 0.3671, 0.2163, 0.309], ["N", 0.5046, 0.0431, 0.7262], ["Al", 0.9328, 0.22, 0.669], ["O", 0.7799, 0.4802, 0.8808], ["Al", 0.9392, 0.4587, 0.6469], ["Al", 0.8812, 0.3275, 0.7763], ["O", 0.9839, 0.9608, 0.304], ["Al", 0.1081, 0.6201, 0.4881], ["O", 0.6418, 0.5678, 0.82], ["O", 0.2994, 0.7593, 0.4154], ["Al", 0.0313, 0.142, 0.3217], ["Al", 0.4999, 0.8345, 0.8354], ["O", 0.4903, 0.9006, 0.5036], ["O", 0.7919, 0.1298, 0.7826], ["O", 0.7391, 0.5285, 0.5212], ["O", 0.0682, 0.1739, 0.3879], ["O", 0.7435, 0.078, 0.6509], ["O", 0.2432, 0.0679, 0.5607], ["O", 0.7122, 0.3077, 0.7962], ["Al", 0.5698, 0.5011, 0.5189], ["Al", 0.4787, 0.7563, 0.2846], ["Al", 0.2007, 0.5765, 0.8458], ["Al", 0.3709, 0.9194, 0.463], ["Al", 0.5448, 0.1893, 0.4147], ["O", 0.2075, 0.8118, 0.4999], ["Al", 0.5616, 0.0284, 0.659], ["O", 0.9607, 0.0966, 0.7117], ["O", 0.2204, 0.2482, 0.7673], ["O", 0.9562, 0.6996, 0.8113], ["Al", 0.6369, 0.655, 0.4146], ["H", 0.5533, 0.8992, 0.2072], ["H", 0.5833, 0.3593, 0.2668], ["H", 0.8702, 0.9957, 0.2068], ["H", 0.8697, 0.3698, 0.2465], ["H", 0.015, 0.4831, 0.9083], ["H", 0.0922, 0.1315, 0.8805], ["H", 0.326, 0.0622, 0.9181], ["H", 0.1077, 0.8612, 0.9143]]}, "definitions": "The barrier for holes is the channel's valence edge less the insulator's, and that for electrons is the insulator's conduction edge less the channel's. By our own rule, the glass's valence edge passes over one filled level for every 20 anions, which in oxides usually puts it 0.2 to 0.7 eV under the highest, and with nitrogen can put it further. Its conduction edge passes over up to as many empty levels that are spread over fewer than ten atoms.", "run_times": ["r²SCAN and HSE06 on the channel in our DFT code, 2 runs (3 to 12 atoms): 22 to 28 s each on 16 vCPUs (AMD EPYC, Intel Xeon).", "melt, quench and vibrations of the glass with PET-MAD, 6 runs (130 atoms): 1,934 to 3,005 s each on 4 vCPUs (AMD EPYC).", "r²SCAN relaxation of the glass in our DFT code, 6 runs (130 atoms): 76 to 394 s each on 16 vCPUs (AMD EPYC, Intel Xeon).", "levels of the glass in our DFT code, once with HSE06 and twice with dielectric-dependent PBE0, 6 runs (130 atoms): 138 to 437 s each on 16 vCPUs (AMD EPYC, Intel Xeon).", "melt and quench of the film with PET-MAD, 16 runs (151 atoms): 1,506 to 2,755 s each on 4 vCPUs (AMD EPYC, Intel Xeon).", "relaxation of the sheet on the film with PET-MAD and D3, 16 runs (187 atoms): 468 to 978 s each on 4 vCPUs (AMD EPYC, Intel Xeon).", "r²SCAN+rVV10 relaxation of the stack in our DFT code, 16 runs (187 atoms): 49 to 110 s each on 16 vCPUs (AMD EPYC, Intel Xeon)."]}